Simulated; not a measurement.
{"formula": "CaCu2Si2", "space_group": "I4/mmm", "property": "Seebeck coefficient against doping and temperature", "of": {"carriers": "holes"}, "method": {"name": "Boltzmann equation at a constant relaxation time, on r²SCAN's bands with spin–orbit coupling", "program": "The DFT code and BoltzTraP2 26.3.1", "known_error": "In our tests on six undoped semimetals at 300 K, it had the wrong sign in four, and missed the measured coefficients by 9 to 177 μV/K. In later tests with the DFT code on ScAs and WSi₂, whose bands overlap by over 1 eV, it had the right signs, and missed their small coefficients by up to 7 μV/K. Our only test on a doped crystal whose bands overlap by over 0.1 eV in r²SCAN was Cu₃SbSe₄, which is really a semiconductor, and there it missed measured coefficients by up to 340 μV/K."}, "notes": ["Each mass is that of one parabolic band with as many holes and the same conductivity or Seebeck coefficient. Those are of the holes alone, and count the undoped crystal's own among them.", "The values without an axis are for grains of all orientations side by side.", "While one sign of carrier conducts, the coefficient depends on how the relaxation time changes with energy, and not on its length. The second set of values has scattering in proportion to the density of states, which in doped crystals missed measurements by more, nearly always falling short, and sometimes had the wrong sign. Among undoped semimetals it had the measured sign in CoSi, NbP, NbAs, TaAs and ScAs, but on r²SCAN's bands not in Fe₂VAl.", "Doping only moves the Fermi level in the static crystal's bands, which is crude at 10²¹ per cm³. Phonon drag and polarons are left out, and whether the crystal can be so doped or so heated isn't calculated."], "caution": "Some of these results are doubtful; see the notes after them.", "values": {"net_doping_per_cm3": [1e+18, 1e+19, 1e+20, 1e+21], "seebeck_coefficient_microvolt_per_K": {"300 K": [1, 1, 1, 1], "600 K": [3, 3, 3, 2], "900 K": [4, 4, 4, 3]}, "seebeck_coefficient_with_scattering_by_density_of_states_microvolt_per_K": {"300 K": [-1, -1, -1, -2], "600 K": [-2, -2, -2, -4], "900 K": [-4, -4, -4, -6]}, "seebeck_coefficient_by_axis_microvolt_per_K": {"a": {"300 K": [0, 0, 0, 0], "600 K": [0, 0, 0, 0], "900 K": [0, 0, 0, 0]}, "c": {"300 K": [4, 4, 4, 3], "600 K": [7, 7, 7, 6], "900 K": [10, 10, 10, 8]}}, "conductivity_over_relaxation_time_1e18_per_ohm_m_s": {"300 K": [710, 710, 720, 720], "600 K": [710, 710, 710, 720], "900 K": [710, 710, 710, 720]}, "conductivity_over_relaxation_time_by_axis_1e18_per_ohm_m_s": {"a": {"300 K": [630, 630, 630, 630], "600 K": [630, 630, 630, 630], "900 K": [630, 630, 630, 630]}, "c": {"300 K": [890, 890, 890, 910], "600 K": [880, 880, 890, 910], "900 K": [880, 880, 880, 900]}}, "undoped_seebeck_coefficient_microvolt_per_K": {"300 K": 1, "600 K": 3, "900 K": 4}, "undoped_seebeck_coefficient_with_scattering_by_density_of_states_microvolt_per_K": {"300 K": -1, "600 K": -2, "900 K": -4}, "undoped_seebeck_coefficient_by_axis_microvolt_per_K": {"a": {"300 K": 0, "600 K": 0, "900 K": 0}, "c": {"300 K": 4, "600 K": 7, "900 K": 10}}, "undoped_conductivity_over_relaxation_time_1e18_per_ohm_m_s": {"300 K": 710, "600 K": 710, "900 K": 710}, "undoped_conductivity_over_relaxation_time_by_axis_1e18_per_ohm_m_s": {"a": {"300 K": 630, "600 K": 630, "900 K": 630}, "c": {"300 K": 890, "600 K": 880, "900 K": 880}}, "undoped_carriers_of_each_sign_per_cm3": {"300 K": 8.8e+21, "600 K": 8.8e+21, "900 K": 8.8e+21}, "fermi_level_below_the_valence_band_top_eV": {"300 K": [1.83, 1.83, 1.84, 1.89], "600 K": [1.83, 1.83, 1.84, 1.89], "900 K": [1.83, 1.83, 1.83, 1.88]}, "conductivity_mass_in_electron_masses": {"300 K": [0.59, 0.59, 0.59, 0.6], "600 K": [0.59, 0.59, 0.59, 0.6], "900 K": [0.59, 0.59, 0.6, 0.61]}, "seebeck_mass_in_electron_masses": {"300 K": [0.87, 0.87, 0.86, 0.82], "600 K": [0.85, 0.85, 0.85, 0.8], "900 K": [0.83, 0.83, 0.83, 0.78]}, "highest_power_factor_over_relaxation_time_1e10_W_per_m_K2_s": {"300 K": 0.14, "600 K": 0.53, "900 K": 1.1}, "doping_at_that_power_factor_per_cm3": {"300 K": 1e+17, "600 K": 1e+17, "900 K": 1e+17}, "seebeck_coefficient_at_that_power_factor_microvolt_per_K": {"300 K": 1, "600 K": 3, "900 K": 4}, "overlap_of_these_bands_eV": 3.5}, "structure": {"cell": {"a": 4.035, "c": 9.855}, "sites": [["Ca", "2a", 0, 0, 0], ["Cu", "4d", 0, 0.5, 0.25], ["Si", "4e", 0, 0, 0.3798]], "relaxed_in": "r²SCAN", "starting_structure": "a measured one from the Crystallography Open Database"}, "ground_state": {"method": "r²SCAN", "program": "dft", "energy_above_hull_meV_per_atom": 0, "magnetic_order": "none"}, "notes_on_the_results": {"notes": ["The undoped crystal's own electrons and holes change the coefficient by 10 μV/K or more up to 10²¹ per cm³ at 300 K, up to 10²¹ at 600 K and up to 10²¹ at 900 K, and the second set's often at heavier doping and lower temperature too. Those values hang on the overlap, and on giving electrons and holes the same relaxation time. r²SCAN can close a real gap.", "The bands have an overlap of 3.50 eV, against an overlap of 3.41 eV without spin–orbit coupling. A narrow gap or an overlap can change much with the method, and these results with it.", "Within 0.3 eV of their top, the valence bands have maxima at a point near k = (0.12, 0.12, 1) (4 valleys). Here k is in the reciprocal axes of the conventional cell. Valleys with a barrier of under 15 meV between them count as one.", "BoltzTraP2 interpolated the bands from 821 k-points that symmetry leaves distinct, and misses further points in and around the overlap by about 10 meV.", "If the real crystal has a gap, even HSE06 may leave it too narrow or closed, since the structure was relaxed without one, which can move the bonds that set it.", "The undoped values hang on the overlap, and the coefficient above all on the assumption that electrons and holes have the same relaxation time. At 300, 600 and 900 K the two sets disagree even in its sign, so the bands alone don't settle it.", "The highest power factor is sought among the dopings of 10¹⁷ to 10²¹ per cm³ that give the coefficient the carriers' own sign, and leave the Fermi level within 0.5 eV of the overlap. At 300, 600 and 900 K it is still rising at one of those limits. At 300, 600 and 900 K its coefficient is under 100 μV/K in size, so the carriers' own conduction of heat would leave a poor thermoelectric."]}, "run_times": {"this_property": ["r²SCAN+SOC single point with band energies, 4 runs (5 atoms, 600 k-points): from 9 s (bands at 60 k-points) to 20 s (bands at 256 k-points) on 16 vCPUs (AMD EPYC), summing to 62 s.", "BoltzTraP2, band interpolation and Boltzmann transport (5 atoms, 8 bands, 821 irreducible k-points): 48 s on 4 vCPUs (AMD EPYC).", "BoltzTraP2, band interpolation and search for valleys (5 atoms, 8 bands, 821 irreducible k-points): 41 s on 4 vCPUs (AMD EPYC).", "Together these used 22 vCPU-minutes."]}}